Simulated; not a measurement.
{"series": "Ions by the loss of OH from Si(NMe2)ₙ(OH), in the gas", "what_changes": "the number of NMe2 ligands, n", "about": "These values are gathered from the members' own records, and the series may have further members that aren't given here. A pair of members is compared in the methods that have both. The methods disagree on it if two put it in opposite orders, each by more than any stated margin, and it's otherwise too close to tell if one is within that margin. Signs are counted likewise. A percentage is null where the mean size is within the margin. Agreement between methods doesn't show that they're right.", "quantities": [{"quantity": "the threshold at 0 K of dissociative attachment, with the electron on what is lost, in eV", "methods_and_checks": ["A threshold is the least energy that an electron has to bring for the parts at rest, with no barrier or resonance calculated, and a negative one means that the step gives out energy. Single points in PySCF, in a triple-zeta basis with diffuse functions (quadruple zeta for CCSD(T)), on ωB97X-D3(BJ) structures, with a shared spin–orbit shift and, unless the value is vertical, zero-point energy. A member may never have been made. Each ion has the lowest form that any start reached. Other isomers weren't searched for, and may lie lower. Thresholds of attachment aren't checked against measurements."], "members": [{"member": "e⁻ + Si(OH) → Si + OH⁻", "ωB97M-V": 3.39, "PBE0-D3(BJ)": 3.37, "r²SCAN-D4": 3.36, "B2GP-PLYP-D3(BJ)": 3.28, "CCSD(T)": 3.24}, {"member": "e⁻ + Si(NMe2)(OH) → Si(NMe2) + OH⁻", "ωB97M-V": 3.5, "PBE0-D3(BJ)": 3.37, "r²SCAN-D4": 3.35, "B2GP-PLYP-D3(BJ)": 3.36, "CCSD(T)": 3.36}, {"member": "e⁻ + Si(NMe2)2(OH) → Si(NMe2)2 + OH⁻", "ωB97M-V": 1.61, "PBE0-D3(BJ)": 1.9, "r²SCAN-D4": 1.99, "B2GP-PLYP-D3(BJ)": 1.72, "CCSD(T)": 1.65}, {"member": "e⁻ + Si(NMe2)3(OH) → Si(NMe2)3 + OH⁻", "ωB97M-V": 4.09, "PBE0-D3(BJ)": 3.89, "r²SCAN-D4": 3.83, "B2GP-PLYP-D3(BJ)": 3.94}], "agreement": {"margin": 0.05, "all methods": {"on_each_member's_sign": {"agree": 4, "disagree": 0}, "on_each_pair's_order": {"agree": 5, "disagree": 0, "too_close_to_tell": 1}}, "PBE0-D3(BJ) against ωB97M-V": {"on_each_member's_sign": {"agree": 4, "disagree": 0}, "on_each_pair's_order": {"agree": 5, "disagree": 0, "too_close_to_tell": 1}, "mean_difference": -0.015, "mean_absolute_difference_as_percent_of_the_mean_size": 5.1, "mean_absolute_difference_in_changes_between_members_as_percent_of_their_mean_size": 20.9}, "r²SCAN-D4 against ωB97M-V": {"on_each_member's_sign": {"agree": 4, "disagree": 0}, "on_each_pair's_order": {"agree": 5, "disagree": 0, "too_close_to_tell": 1}, "mean_difference": -0.015, "mean_absolute_difference_as_percent_of_the_mean_size": 6.5, "mean_absolute_difference_in_changes_between_members_as_percent_of_their_mean_size": 27.0}, "B2GP-PLYP-D3(BJ) against ωB97M-V": {"on_each_member's_sign": {"agree": 4, "disagree": 0}, "on_each_pair's_order": {"agree": 6, "disagree": 0}, "mean_difference": -0.0725, "mean_absolute_difference_as_percent_of_the_mean_size": 4.1, "mean_absolute_difference_in_changes_between_members_as_percent_of_their_mean_size": 10.7}, "CCSD(T) against ωB97M-V": {"on_each_member's_sign": {"agree": 3, "disagree": 0}, "on_each_pair's_order": {"agree": 3, "disagree": 0}, "mean_difference": -0.0833, "mean_absolute_difference_as_percent_of_the_mean_size": 3.9, "mean_absolute_difference_in_changes_between_members_as_percent_of_their_mean_size": 10.1}}}, {"quantity": "the threshold at 0 K of dissociative ionisation, in eV", "methods_and_checks": ["A threshold is the least energy that an electron has to bring for the parts at rest, with no barrier or resonance calculated, and a negative one means that the step gives out energy. Single points in PySCF, in a triple-zeta basis with diffuse functions (quadruple zeta for CCSD(T)), on ωB97X-D3(BJ) structures, with a shared spin–orbit shift and, unless the value is vertical, zero-point energy. A member may never have been made. Each ion has the lowest form that any start reached. Other isomers weren't searched for, and may lie lower. The check that follows covers only the members that are marked as within it. On 16 measured thresholds of dissociative ionisation (of halomethanes, three hydrides and three carbonyls), ωB97M-V is off by a mean of 0.25 eV (2.1%), which passes the limit of 3% that was set beforehand, as do its trends."], "members": [{"member": "e⁻ + Si(OH) → Si⁺ + OH + 2 e⁻", "ωB97M-V": 12.99, "PBE0-D3(BJ)": 13.15, "r²SCAN-D4": 13.27, "B2GP-PLYP-D3(BJ)": 13.02, "CCSD(T)": 13.14}, {"member": "e⁻ + Si(NMe2)(OH) → Si(NMe2)⁺ + OH + 2 e⁻", "ωB97M-V": 11.44, "PBE0-D3(BJ)": 11.48, "r²SCAN-D4": 11.55, "B2GP-PLYP-D3(BJ)": 11.44, "CCSD(T)": 11.54}, {"member": "e⁻ + Si(NMe2)2(OH) → Si(NMe2)2⁺ + OH + 2 e⁻", "ωB97M-V": 10.88, "PBE0-D3(BJ)": 10.82, "r²SCAN-D4": 10.83, "B2GP-PLYP-D3(BJ)": 10.83, "CCSD(T)": 10.96}, {"member": "e⁻ + Si(NMe2)3(OH) → Si(NMe2)3⁺ + OH + 2 e⁻", "ωB97M-V": 10.57, "PBE0-D3(BJ)": 10.46, "r²SCAN-D4": 10.46, "B2GP-PLYP-D3(BJ)": 10.48}], "agreement": {"margin": 0.05, "all methods": {"on_each_member's_sign": {"agree": 4, "disagree": 0}, "on_each_pair's_order": {"agree": 6, "disagree": 0}}, "PBE0-D3(BJ) against ωB97M-V": {"on_each_member's_sign": {"agree": 4, "disagree": 0}, "on_each_pair's_order": {"agree": 6, "disagree": 0}, "mean_difference": 0.0075, "mean_absolute_difference_as_percent_of_the_mean_size": 0.8, "mean_absolute_difference_in_changes_between_members_as_percent_of_their_mean_size": 11.6}, "r²SCAN-D4 against ωB97M-V": {"on_each_member's_sign": {"agree": 4, "disagree": 0}, "on_each_pair's_order": {"agree": 6, "disagree": 0}, "mean_difference": 0.0575, "mean_absolute_difference_as_percent_of_the_mean_size": 1.2, "mean_absolute_difference_in_changes_between_members_as_percent_of_their_mean_size": 17.0}, "B2GP-PLYP-D3(BJ) against ωB97M-V": {"on_each_member's_sign": {"agree": 4, "disagree": 0}, "on_each_pair's_order": {"agree": 6, "disagree": 0}, "mean_difference": -0.0275, "mean_absolute_difference_as_percent_of_the_mean_size": 0.4, "mean_absolute_difference_in_changes_between_members_as_percent_of_their_mean_size": 5.2}, "CCSD(T) against ωB97M-V": {"on_each_member's_sign": {"agree": 3, "disagree": 0}, "on_each_pair's_order": {"agree": 3, "disagree": 0}, "mean_difference": 0.11, "mean_absolute_difference_as_percent_of_the_mean_size": 0.9, "mean_absolute_difference_in_changes_between_members_as_percent_of_their_mean_size": 3.3}}}, {"quantity": "the threshold at 0 K of dissociative attachment, with the electron on what remains, in eV", "methods_and_checks": ["A threshold is the least energy that an electron has to bring for the parts at rest, with no barrier or resonance calculated, and a negative one means that the step gives out energy. Single points in PySCF, in a triple-zeta basis with diffuse functions (quadruple zeta for CCSD(T)), on ωB97X-D3(BJ) structures, with a shared spin–orbit shift and, unless the value is vertical, zero-point energy. A member may never have been made. Each ion has the lowest form that any start reached. Other isomers weren't searched for, and may lie lower. Thresholds of attachment aren't checked against measurements."], "members": [{"member": "e⁻ + Si(OH) → Si⁻ + OH", "ωB97M-V": 3.82, "PBE0-D3(BJ)": 3.51, "r²SCAN-D4": 3.45, "B2GP-PLYP-D3(BJ)": 3.77, "CCSD(T)": 3.62}, {"member": "e⁻ + Si(NMe2)(OH) → Si(NMe2)⁻ + OH", "note": "The singlet of Si(NMe2)⁻ lies too close to its triplet to be sure of its spin.", "ωB97M-V": 5.15, "PBE0-D3(BJ)": 4.71, "r²SCAN-D4": 4.67, "B2GP-PLYP-D3(BJ)": 5.03, "CCSD(T)": 5.0}, {"member": "e⁻ + Si(NMe2)3(OH) → Si(NMe2)3⁻ + OH", "ωB97M-V": 4.66, "PBE0-D3(BJ)": 4.58, "r²SCAN-D4": 4.57, "B2GP-PLYP-D3(BJ)": 4.75}], "agreement": {"margin": 0.05, "all methods": {"on_each_member's_sign": {"agree": 3, "disagree": 0}, "on_each_pair's_order": {"agree": 3, "disagree": 0}}, "PBE0-D3(BJ) against ωB97M-V": {"on_each_member's_sign": {"agree": 3, "disagree": 0}, "on_each_pair's_order": {"agree": 3, "disagree": 0}, "mean_difference": -0.277, "mean_absolute_difference_as_percent_of_the_mean_size": 6.1, "mean_absolute_difference_in_changes_between_members_as_percent_of_their_mean_size": 27.1}, "r²SCAN-D4 against ωB97M-V": {"on_each_member's_sign": {"agree": 3, "disagree": 0}, "on_each_pair's_order": {"agree": 3, "disagree": 0}, "mean_difference": -0.313, "mean_absolute_difference_as_percent_of_the_mean_size": 6.9, "mean_absolute_difference_in_changes_between_members_as_percent_of_their_mean_size": 29.3}, "B2GP-PLYP-D3(BJ) against ωB97M-V": {"on_each_member's_sign": {"agree": 3, "disagree": 0}, "on_each_pair's_order": {"agree": 3, "disagree": 0}, "mean_difference": -0.0267, "mean_absolute_difference_as_percent_of_the_mean_size": 1.9, "mean_absolute_difference_in_changes_between_members_as_percent_of_their_mean_size": 15.8}, "CCSD(T) against ωB97M-V": {"on_each_member's_sign": {"agree": 2, "disagree": 0}, "on_each_pair's_order": {"agree": 1, "disagree": 0}, "mean_difference": -0.175, "mean_absolute_difference_as_percent_of_the_mean_size": 3.9, "mean_absolute_difference_in_changes_between_members_as_percent_of_their_mean_size": 3.8}}}]}